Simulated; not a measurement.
{"formula": "Gd2SnI2", "space_group": "P-3m1", "property": "magnetic ground state among collinear orders", "method": {"name": "r²SCAN+rVV10", "program": "dft", "known_error": "On compounds whose moments are Gd's in our tests, it told rightly whether a magnet has a net moment or is an antiferromagnet in 74 of 88, and gave a net moment to 14 of the 68 antiferromagnets. Its competing phases and elements may have used any of our builds. Put on one zero, their energies agreed within 0.13 meV per atom in nine of ten, but about one magnetic run in fifty ended in another state."}, "notes": ["The moments are spins alone, and a site's is that within a sphere whose radius is about 0.4 of its atom's shortest bond.", "The values with spin–orbit coupling rest on a further run, with no atom moved and the spins started along c. All the others leave it out.", "With spin–orbit coupling a gap in r²SCAN+rVV10 is usually too narrow, so it needn't be nearer the real one than the gap without."], "caution": "Some of these results are doubtful; see the notes after them.", "values": {"magnetic_order": "antiferromagnetic", "kind_of_order_is_decided_in_this_method": true, "net_moment_μB_per_formula_unit": 0.0, "site_moments_μB": {"Gd": [7.1, -7.1]}, "with_spin_orbit": {"sizes_of_spin_moments_μB": {"Gd": 7.07}}, "without_it_on_the_same_k_points": {"sizes_of_spin_moments_μB": {"Gd": 7.09}}, "list_of_orders": [{"order": "the ground state's order (spins opposed in all of the Gd–Gd pairs at 4.27 Å and all at 7.72 Å)", "energy_meV_per_magnetic_atom": -17.0}, {"order": "spins opposed in 1/3 of the Gd–Gd pairs at 4.27 Å and 1/3 at 7.72 Å", "energy_meV_per_magnetic_atom": -16.9}, {"order": "spins opposed in all of the Gd–Gd pairs at 4.27 Å and none at 7.72 Å", "energy_meV_per_magnetic_atom": -16.9}, {"order": "spins opposed in 1/3 of the Gd–Gd pairs at 4.27 Å and 2/3 at 7.72 Å", "energy_meV_per_magnetic_atom": -16.9}, {"order": "parallel spins", "energy_meV_per_magnetic_atom": 0}]}, "structure": {"cell": {"a": 4.399, "c": 10.733}, "sites": [["Gd", "2d", "1/3", "2/3", 0.1601], ["Sn", "1a", 0, 0, 0], ["I", "2d", "1/3", "2/3", 0.6597]], "relaxed_in": "r²SCAN+rVV10", "starting_structure": "a calculated one, made by putting other elements into a structure from the Materials Project or the Crystallography Open Database and relaxing it with the learned potential PET-OMat"}, "ground_state": {"method": "r²SCAN+rVV10", "program": "dft", "energy_above_hull_meV_per_atom": 0}, "notes_on_the_results": {"notes": ["By their coarse meshes of k-points, the list's energies can be several meV off.", "Spins are opposed in all of the Gd–Gd pairs at 4.27 Å and in none at 4.40 Å. The spins form alternating (001) layers, 3.4 to 7.3 Å apart.", "This is the lowest state found from 13 collinear starts. The list's distances and energies, per Gd, are from rougher runs with fewer k-points, on the structure relaxed from parallel spins. With the two compared states relaxed and with the full k-points, this state lies 16.3 meV per Gd below parallel spins. The list leaves out further states, from −8.1 up.", "In r²SCAN+rVV10, a gap as narrow as this crystal's is often half the real one, or less."]}}